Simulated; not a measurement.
{"formula": "Cs4H2S", "space_group": "I-42d", "property": "spin–orbit splittings at the band edges", "method": {"name": "r²SCAN with spin–orbit coupling", "program": "dft", "known_error": "In our tests on 11 semiconductors with no atom heavier than tellurium, r²SCAN's split-off energies were typically 5% under the measured ones (in Carrier and Wei, arXiv:cond-mat/0403409), while its gaps are usually too narrow, and its spin splittings have had only one test against measurement (Sakano et al., arXiv:1205.3005)."}, "notes": ["The bands, and so the gap, were made self-consistent with spin–orbit coupling, with no atom moved.", "Coordinates of k are in the reciprocal axes of the conventional cell.", "The remaining notes are on the crystal's structure and ground state.", "The gap in r²SCAN+rVV10 is typically 20 to 30% too narrow, by our tests."], "caution": "The crystal's structure or ground state is in some doubt; see the notes after the results.", "values": {"r²SCAN_gap_without_the_coupling_eV": 3.07, "r²SCAN_gap_with_the_coupling_eV": 3.07, "valence_top_at": "Γ", "conduction_bottom_at": "near k = (0, 0, 0.67)", "valence_spin_splitting_meV": 0, "valence_spin_splitting_coefficient_α_eV_Å": "under 0.05", "conduction_spin_splitting_meV": 0}, "structure": {"cell": {"a": 9.99, "c": 9.739}, "sites": [["Cs", "16e", 0.0636, 0.1793, 0.3109], ["H", "8d", 0.3784, 0.25, 0.125], ["S", "4a", 0, 0, 0]], "relaxed_in": "r²SCAN+rVV10", "starting_structure": "a calculated one from the Alexandria database"}, "ground_state": {"method": "r²SCAN+rVV10", "program": "dft", "energy_above_hull_meV_per_atom": 26, "magnetic_order": "none"}, "notes_on_the_results": {"notes": ["Without the coupling, neither edge is a threefold level that lies clear of the other bands, so no split-off energy is given.", "Spins at the valence edge: the band's two branches lie within 1 meV of each other. Near Γ they have no splitting that is linear in k, or one with a coefficient under 0.05 eV Å. The fit gives about 0.005, which is too small to be resolved here.", "Spins at the conduction edge: the band's two branches lie within 1 meV of each other. The edge is a valley away from the k-points at which time reversal makes them meet, so it has no linear coefficient.", "The remaining notes are on the crystal's structure and ground state.", "The crystal's relaxation moved far from the starting structure."]}, "run_times": {"this_property": ["r²SCAN single point, 2 runs (14 atoms): 7 s (3×3×3 k-mesh) and 34 s (5×5×5 k-mesh) on 4 vCPUs.", "r²SCAN single point with band energies, 2 runs (14 atoms, 3×3×3 k-mesh): 16 s (bands at 50 k-points) and 19 s (bands at 38 k-points) on 16 vCPUs (Intel Xeon).", "r²SCAN single point with band energies (14 atoms, 3×3×3 k-mesh, bands at 16 k-points): 12 s on 4 vCPUs (AMD EPYC).", "r²SCAN+SOC single point with band energies (14 atoms, 3×3×3 k-mesh, with a search for the band edges over many further k-points): 63 s on 16 vCPUs (Intel Xeon).", "Together these used 30 vCPU-minutes."]}}